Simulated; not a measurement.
{"formula": "BiIn2AlSe6", "space_group": "C2/c", "property": "band gap", "method": {"name": "HSE06, without phonons or spin–orbit coupling, but for the values that name the coupling", "program": "dft", "known_error": "In our tests on 56 compounds of Tl, Pb or Bi, HSE06 without spin–orbit coupling missed the measured gap by 0.5 eV on average, and was usually too wide."}, "notes": ["HSE06's band edges were sought on its k-mesh, at points where the ground state's bands lie at or near their edges, and where its own levels pointed to a narrower gap. So a place that symmetry doesn't fix is usually taken from those bands, and is only rough.", "The change that spin–orbit coupling makes to the gap is from HSE06 made self-consistent with it.", "HSE06's band edges weren't searched for again with the coupling, so its gap with that may really be narrower.", "In our tests on 16 gaps under 4 eV, HSE06 with the coupling was 0.2 eV narrower than measured on average, and it can be 1 eV narrower in an ionic crystal.", "Coordinates of k are in the reciprocal axes of the conventional cell."], "caution": "The crystal's structure or ground state is in some doubt; see the notes after the results.", "values": {"band_gap_eV": 1.85, "gap_type": "indirect", "valence_top_at": "near k = (1.02, 0, −0.44)", "conduction_bottom_at": "near k = (0.13, 0, 0)", "least_direct_gap_eV": 1.99, "least_direct_gap_at": "Γ", "band_gap_with_spin_orbit_eV": 1.59, "least_direct_gap_with_spin_orbit_eV": 1.74}, "structure": {"cell": {"a": 12.941, "b": 13.558, "c": 7.114, "beta": 111.82}, "sites": [["Bi", "4e", 0, 0.0926, 0.25], ["In", "8f", 0.1039, 0.4107, 0.1407], ["Al", "4e", 0, 0.8284, 0.25], ["Se", "8f", 0.1316, 0.0656, 0.6798], ["Se", "8f", 0.1309, 0.2299, 0.0687], ["Se", "8f", 0.1248, 0.4121, 0.5242]], "relaxed_in": "r²SCAN+rVV10", "starting_structure": "a calculated one from the Alexandria database"}, "ground_state": {"method": "r²SCAN+rVV10", "program": "dft", "energy_above_hull_meV_per_atom": 71, "band_gap_eV": 1.44, "band_gap_with_spin_orbit_eV": 1.25, "magnetic_order": "none"}, "notes_on_the_results": {"notes": ["The remaining notes are on the crystal's structure and ground state.", "The ground state's band edges weren't searched for again with spin–orbit coupling, so its gap with that may be too wide."]}, "run_times": {"this_property": ["HSE06 single point with band energies (20 atoms, 24 k-points, bands at 7 k-points): 40 s on 32 vCPUs (AMD EPYC).", "HSE06 single point with band energies (20 atoms, 12 k-points, bands at 3 k-points): 32 s on 16 vCPUs (AMD EPYC).", "HSE06+SOC single point with band energies (20 atoms, 12 k-points, bands at 3 k-points): 3.4 min on 32 vCPUs (AMD EPYC).", "Together these used 2.3 vCPU-hours."]}}